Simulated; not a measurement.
{"title": "Electromigration barriers: the Pd vacancy on PdSi(001)", "crystal": {"formula": "PdSi", "structure": "MnP type", "space group": "Pnma (62)", "r²SCAN conventional cell's edges in Å, and its angles": [5.583, 3.45, 6.13, 90.0, 90.0, 90.0]}, "face": "An ideal cut, bare and relaxed, with no search for a reconstruction or segregation. It has Si outermost. Of this plane's 4 ideal cuts it's the lowest in r²SCAN, at the exact composition. Those cuts are all between whole layers. A face with only part of its top layer wasn't among them, and can be lower.", "method": "Plane-wave PAW DFT, in a periodic slab of 78 atoms, 9.1 Å thick, with its lowest layers held, about 15 Å of vacuum and a dipole correction, at the perfect crystal's lattice at 0 K, with no spin–orbit coupling or zero-point energy. The learned potential PET-MAD proposed the starting structures, and gives none of the values. Structures and vibrations are r²SCAN's, without spin, with 0.25 eV of Gaussian smearing and k-points about 0.19 Å⁻¹ apart. Energies are single points on an interpolated mesh that is twice as fine, extrapolated from 0.15 eV of smearing to none, each with a search for lower electronic and magnetic states at 0.28 Å⁻¹. PBEsol and RPBE take those structures, scaled to their own volumes of the crystal. The smooth cutoff's middle is 390 eV in r²SCAN and 360 eV in the others. The vibrations of form 2, form 3, form 4 and the saddle of hop 6 were run separately, in 24 minutes on an H100, and aren't among its listed runs.", "lab_check": "This method missed its lab check. The main method differed from 11 measured barriers of a metal's own adatom, on faces of Al, Cu, Ir, Rh and W, by 22% on average (9 too high), and gave no value for 1 more. Our limit for passing is 20%. Vacancies, formation energies and compounds' faces are unchecked.", "our_tests": "In r²SCAN, on pure metals, larger slabs moved 47 defects' easiest barriers on average by 5% of their mean size (0.29 eV at most, and 8 by over 10%), their formation energies by 10% (0.22 eV, and 22), and 39 activation energies by 4% (0.28 eV, and 7). Denser k-points moved barriers and activation energies by under 1% on average, and δD's prefactor by up to twofold. Compounds' faces weren't tested so. A search can miss a lower form or route. ", "about": "As this defect travels it carries 1 Pd atom the other way. A migration barrier is the highest saddle of the lowest route found on which the defect advances without end, over the lowest form that has the same atoms, which needn't lie on that route. How much it carries depends on its number too, so the activation energy adds its formation energy, with atoms taken from or given to the bulk. That is an effective energy at 300 °C, with the chemical potentials that the bulk's single defects set at the exact composition. δD is its number per area in equilibrium, with its vibrations' entropy, times its diffusion coefficient and an atom's volume, on a terrace with no steps or thermal expansion. Neither δD nor the activation energy is given where it forms for under 0.15 eV in this slab, since a face with so cheap a defect wouldn't stay as it was cut. Rates are from classical harmonic transition-state theory, with the forms in equilibrium with each other, and are poor for barriers under about 0.15 eV. All methods use r²SCAN's vibrations of all the free atoms, in which any mode under 0.7 THz counts as that, but for a saddle's unstable one. Diffusion is that of a walk on the listed hops. A hop with no prefactor of its own takes that of r²SCAN's limiting one, and a form with no vibrations of its own takes the entropy of r²SCAN's lowest. The walk's count of parallel paths can be threefold off. The temperatures stand for a working chip, an accelerated test and the hottest step in making its wiring, at zero pressure. The current's force isn't calculated here. Lengths are in Å, volumes in Å³, charges in e and moments in μB. Bader charges are rough, and are left out where the program found their basins unstable. In r²SCAN the Pd vacancy on (001) rests at 0 K as Si vacancy, Pd vacancy and Si adatom, which is 0.11 eV lower, and its barrier counts from there.", "search": {"about": "The potential tried hops of near atoms of either element into an empty site, and of two in a chain where one alone fell back. The defect had to stay within about 5 Å across, with at most three further misplaced atoms or empty sites, and no deeper than 1.6 Å. That width left out its displaced neighbours. A second search, from another seed, went on from the first. It sought no saddle over 7 eV. r²SCAN screened the likely hops by single points, and refined the lowest routes by climbing-image elastic bands.", "on the potential": {"forms": 284, "elastic bands": 636}, "in r²SCAN": {"single points": 75, "relaxations": 18, "elastic bands": 15}}, "supercell": [[10.3501, 5.5832, 0.0], [0.0, 11.1664, 0.0], [0.0, 0.0, 24.0]], "top layers of the clean face, in r²SCAN": {"Si": {"mean Bader charge": 0.25}, "Pd": {"mean Bader charge": -0.54}}, "forms, with energies over each method's lowest": [{"form": 1, "energy, eV": {"r²SCAN": 0.0, "PBEsol": 0.12, "RPBE": 0.05}, "in r²SCAN": {"parts": [{"part": "Si vacancy", "site's depth under the top": 0.0, "neighbours": {"Pd": "1 at 2.46, 1 at 2.74", "Si": "2 at 2.84"}, "neighbours in the perfect cell": {"Pd": "1 at 2.46, 1 at 2.55", "Si": "2 at 2.48"}}, {"part": "Pd vacancy", "site's depth under the top": 1.4, "neighbours": {"Si": "1 at 1.25, 1 at 1.61, 1 at 2.29, 2 at 2.41, 2 at 3.13", "Pd": "1 at 2.89, 1 at 3.08"}, "neighbours in the perfect cell": {"Si": "2 at 2.49, 1 at 2.55, 1 at 2.58, 2 at 2.61", "Pd": "1 at 2.92, 1 at 2.98"}}, {"part": "Si adatom", "height over the top": -0.62, "straight beneath": "no atom", "neighbours": {"Si": "1 at 2.31, 2 at 2.35", "Pd": "1 at 2.35"}}], "dumbbell": "Si and Si share Pd's site, 2.31 Å apart.", "the parts' distances from each other": [3.74, 2.16, 1.61], "other atoms far off any site, with that distance": [["Si", 1.41], ["Si", 1.41], ["Si", 1.25], ["Si", 0.69], ["Si", 0.69]], "structure": {"elements, in order": "Si18Pd18Si24Pd17", "positions": [[0.8625, 4.6009, 6.5], [0.8625, 1.8093, 8.6793], [2.5875, 3.7739, 9.5653], [0.8625, 10.1841, 6.5], [0.8625, 7.3925, 8.6793], [2.5875, 9.3571, 9.5653], [4.3126, 10.1841, 6.5], [4.3126, 7.3925, 8.6793], [6.0376, 9.3571, 9.5653], [4.3126, 4.6009, 6.5], [4.3126, 12.9757, 8.6793], [6.0376, 3.7739, 9.5653], [7.7626, 10.1841, 6.5], [7.7626, 7.3925, 8.6793], [9.4876, 9.3571, 9.5653], [7.7626, 4.6009, 6.5], [7.7626, 12.9757, 8.6793], [9.4876, 14.9403, 9.5653], [2.5875, 2.8081, 7.2284], [2.5875, 11.1829, 7.9509], [0.8625, 11.1499, 10.2937], [2.5875, 8.3913, 7.2284], [2.5875, 5.5997, 7.9509], [0.8625, 5.5667, 10.2937], [6.0376, 8.3913, 7.2284], [6.0376, 5.5997, 7.9509], [4.3126, 5.5667, 10.2937], [6.0376, 13.9745, 7.2284], [6.0376, 11.1829, 7.9509], [4.3126, 11.1499, 10.2937], [9.4876, 8.3913, 7.2284], [9.4876, 5.5997, 7.9509], [7.7626, 5.5667, 10.2937], [9.4876, 13.9745, 7.2284], [9.4876, 11.1829, 7.9509], [7.7626, 11.1499, 10.2937], [2.587, 12.0485, 12.0474], [0.8127, 4.5953, 12.6926], [0.2925, 1.8361, 15.2719], [6.3893, 3.5876, 15.647], [2.5874, 6.576, 11.7372], [0.95, 10.213, 12.6864], [0.7839, 7.0741, 14.8856], [2.5894, 12.5848, 14.9757], [6.0339, 6.503, 11.8029], [4.2241, 10.2127, 12.6871], [4.3914, 7.073, 14.8877], [2.5883, 10.2794, 15.028], [6.0269, 12.125, 11.7334], [4.3617, 4.5946, 12.6933], [4.8865, 13.003, 15.2737], [7.7051, 1.812, 14.7619], [9.499, 6.5412, 11.7334], [7.7183, 10.1206, 12.6462], [7.8209, 7.3957, 14.7617], [9.1382, 9.1692, 15.6464], [9.4914, 12.0857, 11.8027], [7.8065, 4.5385, 12.6457], [4.7089, 9.386, 15.2379], [10.8167, 14.9698, 15.2367], [0.8616, 2.7725, 10.9407], [2.5866, 2.944, 13.1935], [0.8899, 8.3744, 10.9927], [2.5869, 8.4158, 13.3425], [2.5877, 5.6991, 13.9865], [4.2854, 8.3745, 10.9926], [6.0133, 8.3638, 13.2877], [6.2469, 5.6094, 14.215], [4.3141, 2.7726, 10.9413], [5.9918, 14.007, 13.202], [6.0338, 11.1925, 14.1079], [7.752, 8.346, 10.9721], [9.5353, 8.4231, 13.2016], [9.4907, 5.6089, 14.1086], [7.7735, 13.9291, 10.9719], [9.5103, 13.9465, 13.2863], [9.2794, 11.1917, 14.2152]]}}}, {"form": 2, "energy, eV": {"r²SCAN": 0.01, "PBEsol": 0.18, "RPBE": 0.0}, "in r²SCAN": {"parts": [{"part": "Si vacancy", "site's depth under the top": 0.7}, {"part": "Si vacancy", "site's depth under the top": 0.0}, {"part": "Si on Pd's site", "site's depth under the top": 1.4}, {"part": "Si adatom", "height over the top": -0.6, "straight beneath": "no atom", "neighbours": {"Si": "1 at 2.37, 1 at 2.38, 1 at 2.45", "Pd": "1 at 2.56, 1 at 2.79"}}], "the parts' distances from each other, from an antisite's lattice site": [4.36, 2.61, 2.61, 4.29, 2.73, 1.61], "other atoms far off any site, with that distance": [["Si", 1.59], ["Si", 0.9], ["Si", 0.82], ["Si", 0.67], ["Si", 0.6]], "its vibrations' entropy over form 1's, in k": 0.0, "its share of these defects at 300 °C": 0.46}}, {"form": 3, "energy, eV": {"r²SCAN": 0.06, "PBEsol": 0.0, "RPBE": 0.0}, "in r²SCAN": {"parts": [{"part": "Si vacancy", "site's depth under the top": 0.0}, {"part": "Pd vacancy", "site's depth under the top": 1.4}, {"part": "Si adatom", "height over the top": -0.7, "straight beneath": "no atom", "neighbours": {"Si": "1 at 2.32, 1 at 2.37, 1 at 2.39, 1 at 2.43", "Pd": "1 at 2.64"}}], "dumbbell": "Si and Si share Pd's site, 2.39 Å apart.", "the parts' distances from each other": [4.29, 3.18, 1.4], "other atoms far off any site, with that distance": [["Si", 1.75], ["Si", 1.69], ["Si", 1.6], ["Si", 1.28], ["Si", 1.17], ["Si", 0.68]], "its vibrations' entropy over form 1's, in k": -0.9, "its share of these defects at 300 °C": 0.07}}, {"form": 4, "energy, eV": {"r²SCAN": 0.11, "PBEsol": 0.23, "RPBE": 0.17}, "in r²SCAN": {"parts": [{"part": "Pd vacancy", "site's depth under the top": 1.4}], "other atoms far off any site, with that distance": [["Si", 1.78], ["Si", 1.7], ["Si", 1.37], ["Si", 1.14], ["Si", 1.1], ["Si", 0.67]], "its vibrations' entropy over form 1's, in k": 0.9, "its share of these defects at 300 °C": 0.17}}, {"form": 5, "energy, eV": {"r²SCAN": 0.94, "PBEsol": 0.91, "RPBE": 0.86}, "in r²SCAN": {"parts": [{"part": "Pd vacancy", "site's depth under the top": 1.4}], "other atoms far off any site, with that distance": [["Si", 1.73], ["Si", 1.72], ["Si", 0.7]]}}, {"form": 6, "energy, eV": {"r²SCAN": 1.07, "PBEsol": 1.08, "RPBE": 1.01}, "in r²SCAN": {"parts": [{"part": "Pd vacancy", "site's depth under the top": 1.4}], "other atoms far off any site, with that distance": [["Si", 1.85], ["Si", 1.01], ["Si", 0.9], ["Si", 0.86]]}}, {"form": 7, "energy, eV": {"r²SCAN": 1.1, "PBEsol": 1.05, "RPBE": 1.0}, "in r²SCAN": {"parts": [{"part": "Si vacancy", "site's depth under the top": 0.0}, {"part": "Pd vacancy", "site's depth under the top": 1.4}, {"part": "Si adatom", "height over the top": 0.56, "straight beneath": "no atom", "neighbours": {"Si": "1 at 2.28, 1 at 2.36, 1 at 2.40", "Pd": "1 at 2.81, 1 at 2.82"}}], "the parts' distances from each other": [2.55, 3.71, 5.35], "other atoms far off any site, with that distance": [["Si", 0.86], ["Si", 0.72], ["Si", 0.61]]}}, {"form": 8, "energy, eV": {"r²SCAN": 1.24, "PBEsol": 1.16, "RPBE": 1.11}, "in r²SCAN": {"parts": [{"part": "Pd vacancy", "site's depth under the top": 1.4}], "other atoms far off any site, with that distance": [["Si", 1.84], ["Si", 1.31], ["Si", 0.95], ["Si", 0.91], ["Si", 0.64]]}}, {"form": 9, "energy, eV": {"r²SCAN": 1.32, "PBEsol": 1.4, "RPBE": 1.27}, "in r²SCAN": {"parts": [{"part": "Si vacancy", "site's depth under the top": 0.0}, {"part": "Pd vacancy", "site's depth under the top": 1.4}, {"part": "Si adatom", "height over the top": 0.16, "straight beneath": "no atom", "neighbours": {"Si": "1 at 2.32, 1 at 2.36, 1 at 2.52", "Pd": "1 at 2.49, 1 at 2.67"}}], "dumbbell": "Si and Si share Si's site, 2.32 Å apart.", "the parts' distances from each other": [2.55, 3.46, 5.14], "other atoms far off any site, with that distance": [["Si", 1.12], ["Si", 0.75], ["Si", 0.67]]}}, {"form": 10, "energy, eV": {"r²SCAN": 1.39, "PBEsol": 1.49, "RPBE": 1.26}, "in r²SCAN": {"parts": [{"part": "Pd vacancy", "site's depth under the top": 1.4}], "other atoms far off any site, with that distance": [["Si", 1.72], ["Si", 1.47], ["Si", 0.8]]}}, {"form": 11, "energy, eV": {"r²SCAN": 1.47, "RPBE": 1.37}, "in r²SCAN": {"parts": [{"part": "Pd vacancy", "site's depth under the top": 1.4}], "other atoms far off any site, with that distance": [["Si", 1.67], ["Si", 1.67], ["Si", 1.61], ["Si", 0.88], ["Si", 0.75], ["Si", 0.73]]}}, {"form": 12, "energy, eV": {"r²SCAN": 1.66, "PBEsol": 1.6, "RPBE": 1.53}, "in r²SCAN": {"parts": [{"part": "Pd vacancy", "site's depth under the top": 1.4}], "other atoms far off any site, with that distance": [["Si", 1.33], ["Si", 1.03], ["Si", 0.89], ["Si", 0.82]]}}, {"form": 13, "energy, eV": {"r²SCAN": 1.67, "PBEsol": 1.68, "RPBE": 1.54}, "in r²SCAN": {"parts": [{"part": "Pd vacancy", "site's depth under the top": 1.4}], "other atoms far off any site, with that distance": [["Si", 1.02], ["Si", 0.99], ["Si", 0.96], ["Si", 0.71], ["Si", 0.69]]}}], "hops, with energies likewise": [{"hop": 1, "from form": 9, "to form": 7, "moves": ["Si goes 1.23 Å, from off the sites to Si's site"], "saddle, eV": {"r²SCAN": 1.34, "PBEsol": 1.38, "RPBE": 1.26}}, {"hop": 2, "from form": 6, "to form": 5, "moves": ["Si goes 1.76 Å, from Si's site to off the sites"], "saddle, eV": {"r²SCAN": 1.45, "PBEsol": 1.4, "RPBE": 1.32}}, {"hop": 3, "from form": 6, "to form": 11, "moves": ["Si goes 1.63 Å, from Si's site to off the sites"], "saddle, eV": {"r²SCAN": 1.53, "PBEsol": 1.6, "RPBE": 1.44}}, {"hop": 4, "from form": 6, "to form": 9, "moves": ["Si goes 1.67 Å, from off the sites to Si's site", "Si goes 1.42 Å", "Si goes 1.26 Å, from Si's site to off the sites"], "saddle, eV": {"r²SCAN": 1.56, "PBEsol": 1.62, "RPBE": 1.48}}, {"hop": 5, "from form": 9, "to form": 9, "moves": ["Si goes 1.52 Å, from Si's site to off the sites", "Si goes 1.52 Å, from off the sites to Si's site", "Si goes 1.4 Å"], "saddle, eV": {"r²SCAN": 1.62, "RPBE": 1.52}}, {"hop": 6, "from form": 11, "to form": 8, "moves": ["Si goes 1.94 Å, from off the sites to Si's site"], "saddle, eV": {"r²SCAN": 1.69, "PBEsol": 1.72, "RPBE": 1.56}, "r²SCAN Vineyard prefactor from form 1, THz": 100.0}, {"hop": 7, "from form": 10, "to form": 7, "moves": ["Si goes 2.31 Å, from off the sites to Si's site"], "saddle, eV": {"r²SCAN": 1.71, "PBEsol": 1.73, "RPBE": 1.55}}, {"hop": 8, "from form": 12, "to form": 13, "moves": ["Si goes 1.33 Å", "Si goes 0.99 Å, from Si's site to off the sites"], "saddle, eV": {"r²SCAN": 1.73, "PBEsol": 1.71, "RPBE": 1.61}}, {"hop": 9, "from form": 8, "to form": 12, "moves": ["Si goes 1.75 Å, from off the sites to Si's site"], "saddle, eV": {"r²SCAN": 1.8, "PBEsol": 1.66, "RPBE": 1.62}}, {"hop": 10, "from form": 8, "to form": 6, "moves": ["Pd goes 2.9 Å, from Pd's site to Pd's site", "Si goes 1.51 Å", "Si goes 1.23 Å, from off the sites to Si's site", "Si goes 1.22 Å, from Si's site to off the sites"], "saddle, eV": {"PBEsol": 1.83, "RPBE": 1.7}, "r²SCAN Vineyard prefactor from form 1, THz": 250.0}, {"hop": 11, "from form": 9, "to form": 13, "moves": ["Si goes 1.59 Å", "Si goes 1.33 Å, from off the sites to Si's site"], "saddle, eV": {"r²SCAN": 1.91, "PBEsol": 1.9, "RPBE": 1.73}}], "directions": {"along [010]": {"the hops in one period of r²SCAN's route, each in some orientation and sense": [10, 2, 2, 3, 6], "limiting hop": {"r²SCAN": 10, "PBEsol": 10, "RPBE": 10}, "migration barrier, eV": {"PBEsol": 1.83, "RPBE": 1.7}, "form 1 isn't on this route, whose barrier from its own lowest form is, in eV": {"r²SCAN": 0.94, "PBEsol": 0.92, "RPBE": 0.84}, "each method's limiting saddle over the plain Pd vacancy on (001), eV": {"r²SCAN": 1.77, "PBEsol": 1.61, "RPBE": 1.53}, "limiting saddle, in r²SCAN": {"moving atoms": [{"element": "Pd", "off the straight line": 0.7, "neighbours": {"Si": "1 at 2.34, 1 at 2.41, 1 at 2.42, 1 at 2.78, 1 at 2.85", "Pd": "1 at 2.85, 1 at 2.91"}, "Bader charge": -0.52}, {"element": "Si", "off the straight line": 0.54, "neighbours": {"Pd": "1 at 2.34, 1 at 2.73", "Si": "1 at 2.35, 1 at 2.39"}, "Bader charge": 0.24}, {"element": "Si", "off the straight line": 0.18, "neighbours": {"Si": "1 at 2.39, 1 at 2.49", "Pd": "1 at 2.40, 1 at 2.53"}, "Bader charge": 0.27}, {"element": "Si", "off the straight line": 0.13, "neighbours": {"Si": "1 at 2.35, 1 at 2.50, 1 at 2.55", "Pd": "1 at 2.49, 1 at 2.57"}, "Bader charge": 0.19}], "structure": {"elements, in order": "Si18Pd18Si24Pd17", "positions": [[0.8625, 4.6009, 6.5], [0.8625, 1.8093, 8.6793], [2.5875, 3.7739, 9.5653], [0.8625, 10.1841, 6.5], [0.8625, 7.3925, 8.6793], [2.5875, 9.3571, 9.5653], [4.3126, 10.1841, 6.5], [4.3126, 7.3925, 8.6793], [6.0376, 9.3571, 9.5653], [4.3126, 4.6009, 6.5], [4.3126, 12.9757, 8.6793], [6.0376, 3.7739, 9.5653], [7.7626, 10.1841, 6.5], [7.7626, 7.3925, 8.6793], [9.4876, 9.3571, 9.5653], [7.7626, 4.6009, 6.5], [7.7626, 12.9757, 8.6793], [9.4876, 14.9403, 9.5653], [2.5875, 2.8081, 7.2284], [2.5875, 11.1829, 7.9509], [0.8625, 11.1499, 10.2937], [2.5875, 8.3913, 7.2284], [2.5875, 5.5997, 7.9509], [0.8625, 5.5667, 10.2937], [6.0376, 8.3913, 7.2284], [6.0376, 5.5997, 7.9509], [4.3126, 5.5667, 10.2937], [6.0376, 13.9745, 7.2284], [6.0376, 11.1829, 7.9509], [4.3126, 11.1499, 10.2937], [9.4876, 8.3913, 7.2284], [9.4876, 5.5997, 7.9509], [7.7626, 5.5667, 10.2937], [9.4876, 13.9745, 7.2284], [9.4876, 11.1829, 7.9509], [7.7626, 11.1499, 10.2937], [2.6545, 12.0177, 12.0495], [0.7169, 4.592, 12.6404], [0.7652, 1.785, 14.3717], [1.8049, 3.6921, 15.6116], [2.5712, 6.5681, 11.7684], [1.1089, 10.1881, 12.7806], [0.8207, 7.4833, 14.6889], [5.8056, 8.1546, 16.0105], [6.054, 6.5043, 11.7952], [4.6727, 10.1785, 12.5977], [4.2445, 6.8972, 14.8372], [4.299, 9.6502, 14.9309], [6.0185, 12.0972, 11.899], [4.3377, 4.6318, 12.7209], [3.7632, 13.569, 15.7942], [5.8845, 3.4702, 15.5258], [9.5153, 6.5383, 11.7471], [7.5208, 10.2639, 12.687], [7.985, 7.4062, 15.076], [9.6065, 9.2759, 15.5173], [9.4628, 12.1335, 11.7146], [7.8421, 4.6095, 12.5854], [7.8234, 13.1685, 14.9953], [9.6627, 14.6699, 15.5581], [0.8617, 2.77, 11.0013], [2.672, 2.8806, 13.3371], [0.9091, 8.39, 11.0198], [2.707, 8.3537, 13.4345], [2.3382, 5.6121, 14.1196], [4.354, 8.3426, 11.0161], [6.164, 8.3159, 13.4126], [6.2203, 5.5535, 14.1234], [4.3123, 2.7746, 10.9735], [6.1202, 14.0544, 13.209], [4.3816, 11.9523, 14.2251], [7.7095, 8.3645, 10.952], [9.2986, 8.4882, 13.1685], [9.5666, 5.5534, 14.1339], [7.7576, 13.9258, 10.9216], [9.4085, 14.0151, 13.164], [9.2996, 11.3036, 14.1003]]}}}, "across [010]": "The search found no route that advances without end."}, "for reference, copper's vacancy on (111), calculated alike": {"migration barrier, eV": {"r²SCAN": 0.74, "PBEsol": 0.75, "RPBE": 0.63}, "activation energy, with its formation, eV": {"r²SCAN": 1.61, "PBEsol": 1.68, "RPBE": 1.35}}, "doubts": ["In r²SCAN the Pd vacancy on (001) forms for under 0.15 eV, so in equilibrium this face wouldn't stay as it was cut.", "In r²SCAN the Si vacancy on (001) forms for under 0.15 eV, so in equilibrium this face wouldn't stay as it was cut.", "Some of these results are doubtful; see the notes after them."], "notes_on_the_results": {"doubts": ["The potential's search left paths untried or unsettled that might be lower.", "On the potential it also had a lower form that was too wide, deep or tangled to be followed.", "Its lowest form, or one on its route, disturbs atoms half a cell apart, and so feels its own image. A larger cell could change its energies by more than in our tests. ", "A repeat in a wider cell, of 104 sites, gave no result. (The learned potential found no compact form of this defect, so DFT wasn't run on it.)", "In r²SCAN the Pd adatom on (001) forms for under 0.15 eV, so in equilibrium this face wouldn't stay as it was cut.", "In r²SCAN the Si adatom on (001) forms for under 0.15 eV, so in equilibrium this face wouldn't stay as it was cut."]}, "run_times": ["r²SCAN relaxation of the crystal, and its stresses in each functional, in the DFT code (8 atoms): 150 s on 16 vCPUs (AMD EPYC).", "r²SCAN relaxation of the clean face in the DFT code (13 atoms): 15 s on 16 vCPUs (Intel Xeon).", "r²SCAN relaxation, 12 runs (77 to 78 atoms): 28 to 296 s each on 16 vCPUs (AMD EPYC, Intel Xeon).", "r²SCAN single point, with a search for lower electronic states, in the DFT code, 7 runs (77 to 104 atoms): 19 to 26 s each on one H100.", "PBEsol single point, with a search for lower electronic states, in the DFT code, 20 runs (77 to 78 atoms): 74 to 303 s each on 16 vCPUs (AMD EPYC, AMD EPYC 9755, Intel Xeon).", "RPBE single point, with a search for lower electronic states, in the DFT code, 20 runs (77 to 78 atoms): 81 to 530 s each on 16 vCPUs (AMD EPYC, AMD EPYC 9755, Intel Xeon).", "r²SCAN vibrations in the DFT code (78 atoms): 2,143 s on 16 vCPUs (Intel Xeon).", "search for forms and paths on a learned potential, 2 runs (77 to 103 atoms): 95 to 4,272 s each on 16 vCPUs (AMD EPYC, Intel Xeon).", "r²SCAN single points on proposed structures in the DFT code, 11 runs (77 atoms): 46 to 784 s each on 16 vCPUs (AMD EPYC, Intel Xeon).", "r²SCAN climbing-image elastic band in the DFT code, 5 runs (77 atoms): 660 to 2,455 s each on 16 vCPUs (Intel Xeon).", "r²SCAN relaxation, 8 runs (77 to 104 atoms): 10 to 15 s each on one H100.", "r²SCAN climbing-image elastic band in the DFT code, 10 runs (77 atoms): 25 to 46 s each on one H100.", "r²SCAN single point, with a search for lower electronic states, in the DFT code, 19 runs (77 atoms): 184 to 946 s each on 16 vCPUs (AMD EPYC, Intel Xeon).", "r²SCAN vibrations, for some of the atoms, in the DFT code, 5 runs (77 atoms): 3,224 to 6,280 s each on 16 vCPUs (AMD EPYC, Intel Xeon).", "PBEsol single point, with a search for lower electronic states, in the DFT code, 6 runs (77 to 104 atoms): 13 to 16 s each on one H100.", "RPBE single point, with a search for lower electronic states, in the DFT code, 6 runs (77 to 104 atoms): 14 to 24 s each on one H100.", "r²SCAN vibrations in the DFT code (104 atoms): 44 s on one H100.", "search for forms and paths on a learned potential (77 atoms): 3,582 s on 32 vCPUs (Intel Xeon).", "r²SCAN single points on proposed structures in the DFT code, 3 runs (77 atoms): 15 to 27 s each on one H100.", "r²SCAN vibrations, for some of the atoms, in the DFT code, 3 runs (77 atoms): 118 to 126 s each on one H100."]}